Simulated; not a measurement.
{"formula": "BiScS3", "space_group": "P2_1/m", "property": "point defect", "of": {"defect": "Bi on S's site", "site": ["S", "2e", 0.7262, 0.25, 0.9698]}, "method": {"name": "r²SCAN+rVV10 supercell at one k-point, searched from several starting structures in PBEsol, corrected for its size, and set against HSE06's band edges", "program": "VASP 6.6.1, with our DFT code for the band edges and the permittivity, and pydefect 0.10.1 for the correction"}, "notes": ["Charges from +3 to −1 were calculated, in a supercell of 50 atoms whose images lie 10.0 Å apart. There, at one mean-value k-point, away from Γ, VASP relaxed 22 defect structures with PBEsol, and then, with r²SCAN+rVV10, the best at each charge that the defect held. A relaxation stops, often at its first step in the second functional, once it is predicted to gain under 4 meV more in the first or 8 meV in the second, and that gain is counted. One that runs out of steps may have up to 50 meV left. The size correction (after Kumagai and Oba) uses a static permittivity of 13 to 47 by axis. Of three sites it is on the one that is lowest at a charge of −1, by 1.70 and 1.97 eV in PBEsol. Its other charges were started only there, and on another site its levels may differ.", "The remaining notes are on the crystal's structure and ground state.", "Without spin–orbit coupling, the gap in r²SCAN+rVV10 of a compound of Pb, Bi or Po can be far wider than the real one, as it is in PbTe and Bi₂Te₃.", "With spin–orbit coupling a gap in r²SCAN+rVV10 is usually too narrow, so it needn't be nearer the real one than the gap without."], "caution": "Some of these results are doubtful; see the notes after them.", "structure": {"cell": {"a": 6.365, "b": 3.831, "c": 10.6, "beta": 103.85}, "sites": [["Bi", "2e", 0.1316, 0.25, 0.1599], ["Sc", "2e", 0.2622, 0.25, 0.5174], ["S", "2e", 0.5184, 0.25, 0.3557], ["S", "2e", 0.7262, 0.25, 0.9698], ["S", "2e", 0.9536, 0.25, 0.6301]], "relaxed_in": "r²SCAN+rVV10", "starting_structure": "a calculated one from the Alexandria database"}, "values": {"host_band_gap_eV": 1.81, "stable_charges": [3, 0, -1], "further_charges_may_be_stable": true, "transition_levels": [{"charges": "+3/0", "above_valence_band_eV": 0.79, "below_conduction_band_eV": 1.02}, {"charges": "0/-1", "above_valence_band_eV": 0.84, "below_conduction_band_eV": 0.97}], "formation_energy_with_fermi_level_at_valence_band_top_eV": {"+3": -1.39, "+2": -0.48, "+1": 0.26, "0": 0.99, "-1": 1.83}, "formation_energy_with_fermi_level_in_mid_gap_eV": 0.93, "growth_for_these_energies": {"favours_the_defect": "most", "chemical_potentials_from_elements_at_0_K_eV": {"Bi": 0.0, "S": -0.76}, "in_equilibrium_with": ["the phases into which the crystal would decompose, in its place", "elemental Bi", "solid Bi₂S₃ from the Materials Project"]}, "opposite_growth": {"chemical_potentials_from_elements_at_0_K_eV": {"Bi": -1.13, "S": 0.0}, "in_equilibrium_with": ["the phases into which the crystal would decompose, in its place", "elemental S", "solid Bi₂S₃ from the Materials Project"], "adds_to_formation_energy_eV": 1.89}, "unpaired_electrons": {"+3": 0, "0": 1, "-1": 0}, "capture_of_a_carrier": {"charge_before": 0, "captures": "electron", "zero_phonon_line_eV": 0.97, "relaxation_energy_eV": 0.34, "mean_phonon_energy_meV": 27, "huang_rhys_factor": 12.6, "classical_barrier_to_nonradiative_capture_eV": 0.3, "emission_peak_if_radiative_eV": 0.63, "emission_width_at_300_K_eV": 0.32}}, "ground_state": {"method": "r²SCAN+rVV10", "program": "our DFT code", "energy_above_hull_meV_per_atom": 50, "magnetic_order": "none"}, "notes_on_the_results": {"notes": ["Aligned by the mean electrostatic potential, HSE06's valence-band top lies 0.22 eV below r²SCAN+rVV10's, and its conduction-band bottom 0.24 eV above r²SCAN+rVV10's, whose gap is 1.35 eV with the supercell's settings. These values leave out spin–orbit coupling, which narrows the ground state's gap by 0.29 eV. Unless it is said below, a deep level stays put while those edges move, so its depth changes by that edge's shift.", "The level (+3/0) takes more than one electron at once (negative U), and there the charge +2 lies 0.12 eV higher and +1 lies 0.06 eV higher.", "At a charge of −1, it has 3 Bi at 3.00 to 3.13 Å and 2 S at 3.25 Å, where S had 3 Bi at 2.64 to 2.87 Å, and lies 0.6 Å off the site. At a charge of 0, with one unpaired electron and 56% of the atoms' spin on one Bi, it has 3 Bi at 3.05 to 3.20 Å and 2 S at 3.23 Å, where S had 3 Bi at 2.64 to 2.87 Å, and lies 0.7 Å off the site. At a charge of +3, it has 5 S at 2.77 to 3.33 Å, where S had 3 Bi at 2.64 to 2.87 Å (of which 3 Bi are now 3.53 to 4.98 Å away), and lies 2.0 Å off the site.", "At a charge of +1 it or the atoms near it can rearrange, but the best such structure that was found misses being stable by 0.06 eV where it comes nearest: it has 4 S at 2.82 to 3.37 Å and 2 Bi at 3.07 to 3.16 Å, where S had 3 Bi at 2.64 to 2.87 Å (of which 1 Bi is now 4.34 Å away), and lies 1.4 Å off the site.", "These energies put the crystal 50 meV per atom above its competing phases of other formulas, so it is taken as level with them, which narrows the chemical potentials' range or fixes them.", "At a charge of 0 the defect can capture an electron from the conduction-band bottom, which frees 0.97 eV. The atoms then move, by 4.3 amu^½ Å in mass-weighted distance, and give 0.34 eV to phonons, so the emission peaks at 0.63 eV. Of that relaxation, 0.13 eV is the correction for the cell's size, mostly for the ions' polarisation beyond it. The motion and its forces are only those within the cell. By the forces that set off that motion, the phonons' mean energy is 27 meV, and so the Huang–Rhys factor is 13. That makes the band 0.22 eV wide at half its height in the cold, and 0.32 eV at 300 K. The two states' parabolas cross 0.30 eV up, which is the classical barrier to capture without light. Any error in HSE06's gap passes into these energies. Stiff modes rule the phonons' mean energy, so the Huang–Rhys factor is a lower bound. In our tests in GaN, this method's emission peaks were 0.15 to 0.9 eV too low.", "With the Fermi level less than 0.46 eV above the valence-band top its energy is below zero, so it would form until it had pushed the Fermi level back.", "At a charge of +3 it has moved so far that it is really an interstitial beside a vacancy. Only the nearest neighbours are listed, so longer bonds may be left out."], "on_the_method": {"known_error": "This sort of defect wasn't checked systematically, but donors' levels deeper than 0.1 eV were 0.4 eV from measured ones on average, and anion vacancies' 0.6 eV; formation energies were 0.5 eV off for Schottky and Frenkel pairs, nearly all in halides, and a like calculation of neutral oxygen vacancies was 0.8 eV off."}}, "run_times": {"this_property": ["Our DFT code, r²SCAN single point, 2 runs (10 atoms): 9 s (36 k-points) and 20 s (150 k-points) on 4 vCPUs (AMD EPYC).", "Our DFT code, r²SCAN single point with band energies (10 atoms, 36 k-points, bands at 101 k-points): 8 s on 16 vCPUs (AMD EPYC).", "Our DFT code, r²SCAN single point with band energies, 2 runs (10 atoms, 36 k-points): 10 s (bands at 24 k-points) and 13 s (bands at 10 k-points) on 4 vCPUs (AMD EPYC).", "Our DFT code, HSE06 single point with band energies (10 atoms, 60 k-points, bands at 1 k-point): 2.0 min on 16 vCPUs (AMD EPYC).", "Our DFT code, r²SCAN single point with band energies (10 atoms, 80 k-points, bands at 4 k-points): 11 s on 4 vCPUs (AMD EPYC).", "Our DFT code, r²SCAN DFPT Γ-point phonons, permittivity and Born charges with their ground state (10 atoms, 60 k-points, further k-points of its own for the field's response): 32 s on 16 vCPUs (AMD EPYC).", "pydefect, finite-size charge corrections, 26 runs: 2 to 3 s each on 4 vCPUs (AMD EPYC), summing to 72 s.", "Its runs, timed or not, include those on the perfect crystal, and any on an element, but not those behind its hull of competing phases."]}}